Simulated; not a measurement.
{"formula": "Zn2Mn3O8", "space_group": "C2/m", "property": "dielectric response", "method": {"name": "r²SCAN+U (U = 1.7 eV on Mn) finite displacements for the vibrations and the Born charges, by forces and Berry phases, and HSE06 perturbation theory for the electronic permittivity, at 0 K, in its magnetic order", "program": "dft", "known_error": "In our tests of this method on magnetic insulators in which HSE06 gave a value, most of them with a U, the electronic permittivity was typically 5% from the measured one (12 crystals, whose mean errors reached 10%), and the static one typically 7% (15, many measured at room temperature, whose mean errors reached 21%)."}, "notes": ["Perturbation theory here doesn't take r²SCAN with spin, so the electronic permittivity is HSE06's, on the same structure.", "The indices and the reflectance, at normal incidence, hold well below the gap and above the vibrations, and the polarisability is by Clausius and Mossotti's relation. A single permittivity is a mean over directions, and the single index and the reflectance follow from the mean electronic permittivity. The principal indices are listed lowest first, and the birefringence is their spread.", "Tensors have x along a and y in the plane of a and b, and a Born tensor is that of the atom at its site's listed position, with a row for each direction of the field. An element's sites are numbered in the structure's order.", "The listed frequencies are harmonic, at Γ and transverse, with each degenerate set given once. Stability away from Γ wasn't calculated.", "The remaining notes are on the crystal's structure and ground state.", "In our tests on oxides, the gap in r²SCAN with a U missed measured ones by 0.5 eV on average, and was about as often too wide as too narrow.", "r²SCAN+U can choose the wrong magnetic order, or give one to a crystal that really has none."], "caution": "The crystal's structure or ground state is in some doubt; see the notes after the results.", "values": {"static_permittivity": 14.0, "electronic_permittivity": 5.65, "ionic_permittivity": 8.36, "refractive_index": 2.38, "principal_refractive_indices": [2.083, 2.508, 2.515], "birefringence": 0.432, "reflectance_below_the_gap": 0.166, "electronic_polarisability_Å3_per_formula_unit": 19.3, "static_permittivity_tensor": [[10.9, 0, 0.6], [0, 15.4, 0], [0.6, 0, 15.7]], "electronic_permittivity_tensor": [[4.38, 0, -0.29], [0, 6.33, 0], [-0.29, 0, 6.24]], "born_charges_e": [{"site": "Zn", "mean": 2.53, "tensor": [[3.12, 0, 0.21], [0, 2.22, 0], [0.32, 0, 2.25]]}, {"site": "Mn1", "mean": 3.88, "tensor": [[2.64, 0, -1.71], [0, 3.59, 0], [-1.75, 0, 5.42]]}, {"site": "Mn2", "mean": 4.05, "tensor": [[1.71, 0, 0.16], [0, 5.84, 0], [-0.02, 0, 4.59]]}, {"site": "O1", "mean": -2.16, "tensor": [[-0.96, 0, 0.38], [0, -2.72, 0], [0.34, 0, -2.78]]}, {"site": "O2", "mean": -2.08, "tensor": [[-1.54, 0, 0.56], [0, -3.33, 0], [0.77, 0, -1.36]]}, {"site": "O3", "mean": -2.14, "tensor": [[-1.82, -0.42, -0.23], [-0.64, -1.9, 0.34], [-0.27, 0.42, -2.71]]}], "infrared_active_frequencies_cm-1": [166, 172, 214, 254, 300, 351, 354, 405, 462, 465, 474, 498, 505, 536, 587, 616, 623, 679], "permittivity_that_each_adds": [0.29, 1.35, 0.52, 0.37, 0.21, 0.0, 0.37, 0.36, 0.13, 1.47, 1.41, 0.91, 0.34, 0.11, 0.22, 0.03, 0.09, 0.18], "other_optical_frequencies_cm-1": [134, 180, 190, 231, 294, 310, 326, 442, 453, 457, 468, 517, 521, 564, 607, 608, 657, 721], "highest_polar_longitudinal_frequency_cm-1": 749}, "structure": {"cell": {"a": 9.71, "b": 5.685, "c": 4.921, "beta": 101.6}, "sites": [["Zn", "4i", 0.2929, 0, 0.9021], ["Mn", "2a", 0, 0, 0], ["Mn", "4h", 0, 0.2551, 0.5], ["O", "4i", 0.1007, 0, 0.3684], ["O", "4i", 0.3943, 0, 0.6003], ["O", "8j", 0.115, 0.227, 0.865]], "relaxed_in": "r²SCAN+U (U = 1.7 eV on Mn)", "starting_structure": "a calculated one from the Open Quantum Materials Database"}, "ground_state": {"method": "r²SCAN+U", "program": "dft", "energy_above_hull_meV_per_atom": 10, "magnetic_order": "ferromagnetic", "kind_of_order_is_decided_in_this_method": false}, "notes_on_the_results": {"notes": ["Of the 8.36 that the ions add to the mean permittivity, 1.47 comes from the vibration at 465 cm⁻¹ (kinetic energy 78% O and 22% Mn), 1.41 from that at 474 cm⁻¹ (72% O and 28% Mn) and 1.35 from that at 172 cm⁻¹ (65% Zn, 19% Mn and 17% O). The lowest vibration that adds 0.1 or more is at 166 cm⁻¹ (63% Zn, 26% Mn and 11% O), and adds 0.29. The polar vibrations' mean frequency, weighted by what each adds and taken over inverse squares, is 288 cm⁻¹.", "The lowest optical vibration's kinetic energy is 98% Zn, and the highest one's 95% O.", "The structure's symmetry forbids piezoelectricity.", "For comparison, the crystal was relaxed again and calculated wholly in PBEsol, with a U of 3.9 eV on Mn. Its volume there is 0.2% larger. Its gap on the k-mesh is then 1.29 eV. That gives a mean electronic permittivity of 7.08 and a static one of 14.8, with the lowest vibration at 129 cm⁻¹. That relaxation, and any run in PBEsol with phonons or Berry phases, count in this record's times, but not in its values.", "The remaining notes are on the crystal's structure and ground state.", "The crystal lies 10 meV per atom above another structure of this formula, one built by analogy with a form of Co₂Mn₃O₈, in space group Pmn2_1.", "The magnetic order is undecided, since the lowest states are too close to rank with confidence.", "The gap depends on the order: in r²SCAN+U and on the same k-points, another state, with opposed spins and no net moment, has a gap that is 0.11 eV wider."]}, "run_times": {"this_property": ["r²SCAN+U finite-difference Γ-point phonons with their ground state (13 atoms, 135 k-points, spin-polarised): 2.9 min on 16 vCPUs (AMD EPYC).", "r²SCAN+U single point with Berry-phase polarisation, 8 runs (13 atoms, 150 k-points, spin-polarised): 23 to 39 s each on 4 vCPUs (AMD EPYC), summing to 4.7 min.", "r²SCAN+U single point with Berry-phase polarisation, 16 runs (13 atoms, 150 k-points, spin-polarised): 13 to 22 s each on 16 vCPUs (AMD EPYC), summing to 4.4 min.", "HSE06 single point (13 atoms, 36 k-points, spin-polarised): 22 s on 16 vCPUs (AMD EPYC).", "HSE06 DFPT permittivity and Born charges with their ground state (13 atoms, 36 k-points, further k-points of its own for the field's response, spin-polarised): 5.4 min on 16 vCPUs (AMD EPYC).", "PBEsol+U single point, 2 runs (13 atoms, spin-polarised): 12 s (64 k-points) and 25 s (288 k-points) on 4 vCPUs (AMD EPYC).", "PBEsol+U relaxation (13 atoms, 64 k-points, spin-polarised, 5 steps): 13 s on 4 vCPUs (AMD EPYC).", "PBEsol+U single point with band energies, 3 runs (13 atoms, 288 k-points, spin-polarised): from 10 s (bands at 51 k-points) to 19 s (bands at 142 k-points) on 16 vCPUs (AMD EPYC), summing to 39 s.", "PBEsol+U DFPT Γ-point phonons, permittivity and Born charges with their ground state (13 atoms, 180 k-points, further k-points of its own for the field's response, spin-polarised): 1.7 min on 16 vCPUs (AMD EPYC).", "Together these used 4.5 vCPU-hours."]}}